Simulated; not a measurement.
{"formula": "Ag5ScF8", "space_group": "C2", "property": "electronic permittivity and Born charges", "method": {"name": "HSE06 perturbation theory, with the ions held, on the structure from r²SCAN", "program": "dft", "known_error": "In our tests of HSE06 on 19 crystals without moments, the electronic permittivity was typically 2% from the measured one, and at worst 35% too low."}, "notes": ["The indices and the reflectance, at normal incidence, hold well below the gap and above the vibrations, and the polarisability is by Clausius and Mossotti's relation. A single permittivity is a mean over directions, and the single index and the reflectance follow from the mean electronic permittivity. The principal indices are listed lowest first, and the birefringence is their spread.", "Tensors have x along a and y in the plane of a and b, and a Born tensor is that of the atom at its site's listed position, with a row for each direction of the field. An element's sites are numbered in the structure's order.", "The structure's stability wasn't tested in HSE06.", "The remaining notes are on the crystal's structure and ground state.", "r²SCAN puts Cu's and Ag's filled d levels too high, so such a compound's gap is typically 1 to 2 eV too narrow, and can close."], "caution": "Some of these results are doubtful; see the notes after them.", "values": {"electronic_permittivity": 2.85, "refractive_index": 1.69, "principal_refractive_indices": [1.67, 1.674, 1.721], "birefringence": 0.051, "reflectance_below_the_gap": 0.066, "electronic_polarisability_Å3_per_formula_unit": 18.6, "electronic_permittivity_tensor": [[2.96, 0, 0], [0, 2.79, 0], [0, 0, 2.8]], "born_charges_e": [{"site": "Ag1", "mean": 1.39, "tensor": [[1.36, 0, -0.06], [0, 1.38, 0], [-0.12, 0, 1.43]]}, {"site": "Ag2", "mean": 1.37, "tensor": [[1.26, 0.05, -0.01], [0.04, 1.48, 0.03], [-0.01, 0.03, 1.37]]}, {"site": "Ag3", "mean": 1.34, "tensor": [[0.98, 0.03, 0.02], [0.07, 1.56, 0.01], [0.02, 0.01, 1.48]]}, {"site": "Sc", "mean": 3.76, "tensor": [[3.89, 0, -0.04], [0, 3.69, 0], [0.1, 0, 3.69]]}, {"site": "F1", "mean": -1.33, "tensor": [[-1.28, -0.08, 0.24], [-0.11, -1.16, -0.01], [0.23, -0.06, -1.54]]}, {"site": "F2", "mean": -1.29, "tensor": [[-1.14, 0.09, 0.06], [0, -1.37, 0.07], [0.06, 0.08, -1.37]]}, {"site": "F3", "mean": -1.35, "tensor": [[-1.24, 0.22, -0.15], [0.28, -1.54, 0.25], [-0.16, 0.27, -1.25]]}, {"site": "F4", "mean": -1.31, "tensor": [[-1.2, -0.17, -0.12], [-0.28, -1.5, -0.28], [-0.14, -0.28, -1.24]]}]}, "structure": {"cell": {"a": 9.285, "b": 7.385, "c": 7.308, "beta": 125.32}, "sites": [["Ag", "2a", 0, 0, 0], ["Ag", "4c", 0.1649, 0.2396, 0.5366], ["Ag", "4c", 0.1527, 0.4824, 0.9844], ["Sc", "2b", 0, 0.7411, 0.5], ["F", "4c", 0.0013, 0.7457, 0.2223], ["F", "4c", 0.0999, 0.1983, 0.8356], ["F", "4c", 0.1863, 0.5468, 0.6514], ["F", "4c", 0.1976, 0.9225, 0.6272]], "relaxed_in": "r²SCAN", "starting_structure": "a calculated one from the Alexandria database"}, "ground_state": {"method": "r²SCAN", "program": "dft", "energy_above_hull_meV_per_atom": 29, "magnetic_order": "none"}, "notes_on_the_results": {"notes": ["Where the gap without exact exchange is narrow or closed, as it is here, HSE06's electronic permittivity can be far off.", "The remaining notes are on the crystal's structure and ground state.", "Another structure of this formula, one built by analogy with a form of TlAg₅F₈, in space group I-4, lies 13 meV per atom below the crystal."]}, "run_times": {"this_property": ["HSE06 single point (14 atoms, 36 k-points): 27 s on 16 vCPUs (AMD EPYC).", "HSE06 DFPT permittivity and Born charges with their ground state (14 atoms, 36 k-points, further k-points of its own for the field's response): 2.2 min on 16 vCPUs (AMD EPYC).", "Together these used 42 vCPU-minutes."]}}